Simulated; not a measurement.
{"formula": "Ca2RhC2", "space_group": "P-3m1", "property": "relaxed structure and formation energy", "method": {"name": "r²SCAN", "program": "dft", "known_error": "On alloys and other crystals with few anions or none in our tests, it missed measured formation enthalpies by 0.05 eV per atom and volumes by 1.5% on average. Its competing phases and elements may have used one too. Put on one zero, their energies agreed within 0.13 meV per atom in nine of ten, but about one magnetic run in fifty ended in another state."}, "notes": ["A learned potential took the relaxation's first steps, and DFT finished it. No distortion of lower symmetry was looked for, except any that an order of spins or orbitals brings, so the crystal may be unstable against one.", "The hull is built from a list of measured and predicted phases of these elements, in the same method. Most of those were relaxed by a learned potential and then loosely by DFT, which in a few left the potential's cell as it was.", "In our tests the cohesive energies of 22 transition metals missed by 0.4 eV per atom on average, and a compound carries its elements' errors in proportion.", "The states at the Fermi level are averaged over about 0.1 eV.", "The formation energy is relative to fcc Ca, fcc Rh and graphite."], "structure": {"cell": {"a": 4.453, "c": 5.314}, "sites": [["Ca", "2d", "1/3", "2/3", 0.2497], ["Rh", "1a", 0, 0, 0], ["C", "2c", 0, 0, 0.3773]], "relaxed_in": "r²SCAN", "before_relaxation": {"source": "a guess, made by putting other elements into another crystal's structure, and relaxing or resizing it with learned potentials", "space_group": "C2/m", "cell": {"a": 7.68, "b": 4.472, "c": 5.283, "beta": 90.76}, "sites": [["Ca", "4i", 0.3325, 0, 0.7454], ["Rh", "2a", 0, 0, 0], ["C", "4i", 0.0013, 0, 0.3765]]}}, "values": {"formation_energy_eV_per_atom": -0.359, "energy_above_hull_meV_per_atom": 0, "cohesive_energy_eV_per_atom": 5.33, "band_gap_eV": 0.0, "states_at_fermi_level_per_eV_per_atom": 0.37, "unenhanced_sommerfeld_coefficient_mJ_per_K2_per_mol_of_atoms": 0.87, "density_g_per_cm3": 3.77, "volume_Å3_per_atom": 18.25, "magnetic_order": "none", "dimensions_of_bonding": 3, "is_polar": false, "nearest_neighbours_Å": {"C–C": 1.3, "Rh–C": 2.01, "Ca–C": 2.66}, "neighbours": {"Ca": "3 C at 2.66 Å [CaC₃, with angles of 114°; 3 more C at 3.25 Å]", "Rh": "2 C at 2.01 Å (180° apart)", "C": "1 C at 1.30 Å, 1 Rh at 2.01 Å (C–C–Rh 180°) and 3 Ca at 2.66 Å"}, "shortest_distances_of_other_pairs_Å": {"Ca–Rh": 2.89, "Ca–Ca": 3.7}, "lowest_mixture_of_other_formulas": [{"formula": "Ca2C3", "space_group": "C2/m", "share_of_atoms": 0.667, "formation_energy_eV_per_atom": -0.28, "structure_is_from": "our own calculations"}, {"formula": "CaRh2", "space_group": "P6_3/mmc", "share_of_atoms": 0.275, "formation_energy_eV_per_atom": -0.448, "structure_is_by_analogy": true}, {"formula": "Ca5Rh2", "space_group": "C2/c", "share_of_atoms": 0.058, "formation_energy_eV_per_atom": -0.333, "structure_is_from": "Alexandria"}], "energy_above_that_mixture_meV_per_atom": -30}, "notes_on_the_results": {"notes": ["The crystal's relaxation began in space group C2/m with 5 atoms in the primitive cell, and ended within 0.03 Å of the higher symmetry of space group P-3m1.", "Through its 3 C, Ca shares corners with 6 Ca (Ca–C–Ca 114°). That count leaves out Rh.", "No other structure of this formula was found to lie lower.", "No moments survive from a start with parallel spins."]}, "run_times": {"relaxation_and_ground_state": ["The learned potential PET-MAD, first guess at the structure, which DFT may not use (5 atoms): 18 s on 4 vCPUs (AMD EPYC).", "r²SCAN single point, 3 runs (5 atoms): from 7 s (90 k-points, spin-polarised) to 11 s (360 k-points, spin-polarised, light settings) on 4 vCPUs (AMD EPYC), summing to 25 s.", "r²SCAN relaxation, 2 runs (5 atoms, 6 steps): 10 s (480 k-points) and 15 s (968 k-points) on 16 vCPUs (AMD EPYC).", "r²SCAN single point with band energies (5 atoms, 486 k-points, bands at 593 k-points): 11 s on 16 vCPUs (AMD EPYC).", "Together these used 12 vCPU-minutes."]}}